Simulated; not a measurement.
{"formula": "RbCl", "space_group": "Fm-3m", "property": "the electronic permittivity and Born charges in a chosen functional, on the same structure", "method": {"name": "the electrons' response, starting from the crystal as relaxed in r²SCAN+rVV10", "program": "our DFT code", "settings": {"functional": "pbesol"}, "run_in": "PBEsol", "as_run": ["Our DFT code calculated the response to a field by perturbation theory in PBEsol, on the structure from r²SCAN+rVV10."], "by_quantity": ["birefringence: PBEsol, on the structure from r²SCAN+rVV10, of the electrons alone, at long wavelengths; in size", "electronic permittivity: PBEsol, on the structure from r²SCAN+rVV10", "refractive index: PBEsol, on the structure from r²SCAN+rVV10, of the electrons alone, at long wavelengths"], "in_general": "Perturbation theory in the chosen functional, with no U, gives the electrons' response to a uniform field, with local fields and exchange and correlation. The structure and magnetic order stay the ground state's, so a difference between functionals is the electrons' alone. Against about 20 crystals' measurements, the mean permittivity in PBEsol was typically 10% high, in r²SCAN 4% high and in HSE06 2% off, more at narrow gaps. Our DFT code, or in a repeat VASP, gives the permittivity and the Born charges, and our own scripts impose the crystal's symmetry and the charges' sum rule, and take square roots for the indices."}, "notes": ["Our DFT code calculated the response to a field by perturbation theory in PBEsol, on the structure from r²SCAN+rVV10."], "structure": {"cell": {"a": 6.547}, "sites": [["Rb", "4a", 0, 0, 0], ["Cl", "4b", 0.5, 0.5, 0.5]], "relaxed_in": "r²SCAN+rVV10", "starting_structure": "a measured one from the Crystallography Open Database"}, "values": {"electronic_permittivity_in_PBEsol": 2.39, "refractive_index_in_PBEsol": 1.546, "birefringence_in_PBEsol": 0}, "notes_on_the_results": {"notes": ["Electronic permittivity ε∞, with the ions held: 2.39. Well below the gap and above the vibrations, the mean gives a refractive index of 1.546.", "Born charges in e, as means over directions: Rb +1.17, Cl −1.17."]}, "run_times": {"this_calculation": ["Our DFT code, PBEsol single point (2 atoms, 5×5×5 k-mesh): 1 s on 4 vCPUs (Intel Xeon).", "Our DFT code, PBEsol DFPT permittivity and Born charges with their ground state (2 atoms, 5×5×5 k-mesh, 6×6×6 k-mesh for the field's response in a reduced basis): 5 s on 4 vCPUs (Intel Xeon).", "Together these used 24 vCPU-seconds."]}}